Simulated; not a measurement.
{"formula": "SrNi2P2", "space_group": "I4/mmm", "property": "orbital make-up of the electronic states", "method": {"name": "r²SCAN, with Löwdin's projections of the states", "program": "our DFT code", "known_error": "In our tests on 61 crystals, our DFT code and VASP agreed within 0.05 eV on a centre and 1 point on a share nine times in ten, but another choice of orbitals often changes a share by 10 to 60% of itself, and typically moves a centre by 0.1 eV, or by 0.3 for an early metal's d and 0.7 for a metal's p."}, "notes": ["Our DFT code projects the states on free atoms' orbitals, made orthogonal by Löwdin's method, and our own script averages over energy, so counts and shares are approximate.", "A shell's centre is the mean energy of the middle 80% of its filled states, over all its element's atoms, and its marks are the means around their 10% and 90% points. Its count includes its share of the bonds, so a formally empty shell has one too.", "Energies are from the Fermi level, and states are counted down to −12 eV, or −17 for P 3p. A shell may have gaps between its marks, so its centre is a mean and needn't be a level. Weight in a distant band can pull a mark far out, and the centre too.", "Densities of states are of both spins, and are converged to about 5%, except beside narrow peaks and in dips. Those at the Fermi level are averaged over about 0.1 eV, so beside a steep edge they take in its tail.", "The rest of the states lies in shells that aren't named, such as most elements' outer s, or in no orbital, as between the atoms. Most metals' empty p shells aren't projected on, so their neighbours' counts and shares take in part of that weight.", "The empty d shell of Sr is projected on for the shares, and not for the counts.", "The d shell of Sr is wide enough to take in part of the neighbours' states, so its weight at the Fermi level can be too high."], "values": {"filled_shells": {"Ni 3d": {"electrons_per_atom": 8.9, "centre_eV": -2.56, "lower_mark_eV": -4.5, "upper_mark_eV": -0.9}, "P 3p": {"electrons_per_atom": 4.1, "centre_eV": -4.13, "lower_mark_eV": -6.0, "upper_mark_eV": -0.8}}, "states_at_the_fermi_level_per_eV_per_atom": 0.59, "mean_states_per_eV_per_atom_in_ranges_from_the_fermi_level": {"−1.5 to 0 eV": 0.64, "−0.3 to 0 eV": 0.62, "0 to 0.3 eV": 0.61, "0 to 1.5 eV": 0.44}, "shares_at_the_fermi_level_percent": {"Ni 3d": 47, "P 3p": 33, "Sr 4d": 13, "the rest": 8}, "states_at_the_fermi_level_per_eV_per_atom_of_its_element": {"Sr 4d": 0.37, "Ni 3d": 0.68, "P 3p": 0.49}}, "structure": {"cell": {"a": 3.887, "c": 11.105}, "sites": [["Sr", "2a", 0, 0, 0], ["Ni", "4d", 0, 0.5, 0.25], ["P", "4e", 0, 0, 0.3485]], "relaxed_in": "r²SCAN", "starting_structure": "a calculated one from the Materials Project"}, "ground_state": {"method": "r²SCAN", "program": "our DFT code", "energy_above_hull_meV_per_atom": 0, "magnetic_order": "none"}, "notes_on_the_results": {"notes": ["Within 1.5 eV of the Fermi level the density of states, per eV and atom and averaged over about 0.1 eV, is highest (1.14) at −0.80 eV. It stays above half of that from −0.97 to +0.33 eV. Within 1.5 eV of the Fermi level it is lowest (0.24) at the upper end of that range.", "The remaining notes are on the crystal's structure and ground state.", "The crystal's relaxation began in space group Immm with 15 atoms in the primitive cell, and ended within 0.03 Å of the higher symmetry of space group I4/mmm."]}, "run_times": {"this_property": ["Our DFT code, r²SCAN single point with density of states, 2 runs (5 atoms, 10×10×10 k-mesh, 18×18×18 k-mesh for the density of states): 29 to 34 s each on 4 vCPUs (AMD EPYC).", "Of these, the runs added for the analysis of the shells (methods run: r²SCAN) used 2.3 vCPU-minutes.", "Of these, the runs added for the analysis of the Fermi level (methods run: r²SCAN) used 1.9 vCPU-minutes.", "A calculation may also rest on runs that weren't added for it."]}}